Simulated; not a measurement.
{"material": "CuPd(110) on BN(110) (zinc blende structure)", "family": "metal films on covalent crystals", "design": {"metal": "CuPd(110)", "substrate": "cBN(110)"}, "interface": "CuPd(110) on BN(110) (zinc blende structure)", "metal_structure": "caesium chloride", "model": "A clean film on a clean face, at 0 K. It is strained to a common cell with at least six of its atoms to a layer, and never to a smaller one or a multiple of that, even where the two lattices match, so it usually meets the face at many different sites. The work of adhesion is the work to part them, or twice the metal's surface energy if that is less. The contact angle follows from it by the Young–Dupré equation.", "method": "r²SCAN+rVV10 with PAW at 450 eV, in the DFT code. The learned potential PET-MAD searched for the face's reconstruction and the film's placing, and DFT relaxed the lowest that it found, with the ceramic's lower half held and the film's outer layers rigid. There is no dipole correction. Each material's crystal and surface energy, and an insulator's band edges, were calculated once beforehand, and aren't among this design's timed runs.", "check_against_measurements": {"summary": "This method failed its check. The work of adhesion was compared with published wetting, mostly read at second hand. Nearly all is of liquid drops, whose works were divided by 0.78, the median ratio of the liquids' measured tensions to the calculated surface energies. On 27 pairs, changes were 0.65 J/m² off, where 0.45 was allowed and predicting none gives 0.61, and the values were 0.7 J/m² too high on average, perhaps because the measured faces were oxidised. Changes of metal on one crystal were 0.44 off, against 0.70, and changes of crystal 0.92, against 0.36. The angle was not scored, and the height and the barrier are unchecked. Only six of the listed crystals were compared, and no film of Sb, Bi or a compound.", "properties": {}}, "warnings": ["The film is perfectly ordered, and none of its elements is let gather at a face. Its contact angle is only formal."], "work_of_adhesion_J_per_m2": 1.54, "work_to_part_J_per_m2": 1.54, "work_to_part_before_sides_relax_J_per_m2": 2.05, "work_to_part_by_PET_MAD_J_per_m2": 1.1, "given_back_as_sides_relax_J_per_m2": {"film": 0.04, "ceramic": 0.47}, "contact_angle_degrees": 102, "metal_surface_energy_J_per_m2": 1.95, "ceramic_surface_energy_mean_of_both_faces_J_per_m2": 3.31, "first_layer_above_highest_ceramic_atom_angstrom": 2.01, "first_layer_to_nearest_ceramic_atom": {"Cu–B": {"least_angstrom": 2.27, "mean_angstrom": 2.47, "film_atoms": 3, "film_atoms_near_the_least": 2, "near_means_within_angstrom": 0.35}, "Cu–N": {"least_angstrom": 2.05, "mean_angstrom": 2.33, "film_atoms": 3, "film_atoms_near_the_least": 2, "near_means_within_angstrom": 0.35}, "Pd–B": {"least_angstrom": 2.2, "mean_angstrom": 2.48, "film_atoms": 3, "film_atoms_near_the_least": 2, "near_means_within_angstrom": 0.35}, "Pd–N": {"least_angstrom": 2.14, "mean_angstrom": 2.39, "film_atoms": 3, "film_atoms_near_the_least": 2, "near_means_within_angstrom": 0.35}}, "in_the_top_angstrom_of_a_cell_of_the_bare_face": "1 N and 1 B", "area_angstrom2": 36.8, "film_principal_strains": [-0.0071, -0.0071], "angle_as_laid_between_film_shortest_in_plane_bond_and_face_shortest_repeat_degrees": 0.0, "k_mesh": [5, 4, 1], "electron_barrier_with_HSE06_edges_eV": 2.79, "ceramic_HSE06_gap_on_its_mesh_eV": 5.8, "barrier_range_over_the_middle_atoms_eV": 0.25, "barrier_definition": "The bulk's HSE06 conduction edge, lined up on the electrostatic potential at the slab's middle atoms, less the slab's r²SCAN+rVV10 Fermi level. The range is the span of those atoms' line-ups. That span is between single sites of a thin, relaxed slab, and isn't the mean's error. In 173 test designs the innermost atoms alone moved the mean by at most about 0.25 eV.", "bulk_HSE06_and_r2SCAN_edges_seconds_on_16_CPUs": 7, "crystals": ["CuPd is indexed in Pm-3m, with a = 2.966 Å, as DFT relaxed it. It started from the Crystallography Open Database's entry 9008813, which PET-MAD relaxed first."], "structure_relaxed_by_PET_MAD": {"cell_angstrom": [[5.101, 0.0, 0.0], [0.0, 7.213, 0.0], [0.0, 0.0, 27.066]], "elements": ["B", "B", "B", "B", "N", "N", "N", "N", "B", "B", "B", "B", "N", "N", "N", "N", "B", "B", "B", "B", "N", "N", "N", "N", "B", "B", "B", "B", "N", "N", "N", "N", "B", "B", "B", "B", "N", "N", "N", "N", "B", "B", "B", "B", "N", "N", "N", "N", "B", "B", "B", "B", "N", "N", "N", "N", "Pd", "Pd", "Pd", "Cu", "Cu", "Cu", "Pd", "Pd", "Pd", "Cu", "Cu", "Cu", "Pd", "Pd", "Pd", "Cu", "Cu", "Cu", "Pd", "Pd", "Pd", "Cu", "Cu", "Cu"], "positions_angstrom": [[1.276, 1.615, 5.712], [1.276, 5.222, 5.712], [3.826, 1.615, 5.712], [3.826, 5.222, 5.712], [0.0, 0.953, 5.5], [0.0, 4.559, 5.5], [2.551, 0.953, 5.5], [2.551, 4.559, 5.5], [0.0, 7.201, 6.72], [0.0, 3.594, 6.72], [2.55, 7.201, 6.72], [2.55, 3.594, 6.72], [1.275, 2.718, 6.745], [1.275, 6.325, 6.745], [3.826, 2.718, 6.745], [3.826, 6.325, 6.745], [1.275, 1.793, 8.065], [1.275, 5.4, 8.065], [3.826, 1.793, 8.065], [3.826, 5.4, 8.065], [0.0, 0.895, 8.053], [0.0, 4.502, 8.053], [2.55, 0.895, 8.053], [2.55, 4.502, 8.053], [0.0, 0.0, 9.327], [0.0, 3.607, 9.327], [2.55, 0.0, 9.327], [2.55, 3.607, 9.327], [1.275, 2.705, 9.327], [1.275, 6.312, 9.327], [3.825, 2.705, 9.327], [3.825, 6.312, 9.327], [1.274, 1.8, 10.587], [1.275, 5.404, 10.582], [3.826, 1.804, 10.597], [3.826, 5.403, 10.579], [-0.001, 0.907, 10.607], [0.0, 4.503, 10.61], [2.55, 0.907, 10.607], [2.55, 4.503, 10.607], [0.002, 7.218, 11.884], [-0.005, 3.592, 11.904], [2.552, 7.22, 11.884], [2.551, 3.587, 11.896], [1.276, 2.717, 11.92], [1.273, 6.344, 11.892], [3.826, 2.717, 11.919], [3.825, 6.346, 11.891], [1.288, 1.656, 13.008], [1.269, 5.293, 12.961], [3.832, 1.702, 13.091], [3.818, 5.286, 12.938], [0.015, 0.928, 13.141], [-0.013, 4.586, 13.121], [2.559, 0.917, 13.15], [2.542, 4.585, 13.092], [5.258, 7.236, 15.15], [7.382, 11.952, 15.232], [3.792, 9.583, 15.263], [6.335, 9.598, 15.289], [7.794, 7.251, 15.045], [4.844, 11.9, 15.151], [7.309, 8.418, 17.357], [3.839, 6.041, 17.254], [5.555, 10.872, 17.378], [4.767, 8.438, 17.374], [6.382, 6.061, 17.228], [8.103, 10.845, 17.399], [5.58, 7.25, 19.469], [7.281, 12.058, 19.469], [3.88, 9.654, 19.469], [6.43, 9.654, 19.469], [8.131, 7.25, 19.469], [4.73, 12.058, 19.469], [7.281, 8.452, 21.566], [3.88, 6.047, 21.566], [5.58, 10.856, 21.566], [4.73, 8.452, 21.566], [6.43, 6.047, 21.566], [8.131, 10.856, 21.566]]}, "structure_relaxed_by_DFT": {"cell_angstrom": [[5.101, 0.0, 0.0], [0.0, 7.213, 0.0], [0.0, 0.0, 27.066]], "elements": ["B", "B", "B", "B", "N", "N", "N", "N", "B", "B", "B", "B", "N", "N", "N", "N", "B", "B", "B", "B", "N", "N", "N", "N", "B", "B", "B", "B", "N", "N", "N", "N", "B", "B", "B", "B", "N", "N", "N", "N", "B", "B", "B", "B", "N", "N", "N", "N", "B", "B", "B", "B", "N", "N", "N", "N", "Pd", "Pd", "Pd", "Cu", "Cu", "Cu", "Pd", "Pd", "Pd", "Cu", "Cu", "Cu", "Pd", "Pd", "Pd", "Cu", "Cu", "Cu", "Pd", "Pd", "Pd", "Cu", "Cu", "Cu"], "positions_angstrom": [[1.276, 1.615, 5.712], [1.276, 5.222, 5.712], [3.826, 1.615, 5.712], [3.826, 5.222, 5.712], [0.0, 0.953, 5.5], [0.0, 4.559, 5.5], [2.551, 0.953, 5.5], [2.551, 4.559, 5.5], [0.0, 7.201, 6.72], [0.0, 3.594, 6.72], [2.55, 7.201, 6.72], [2.55, 3.594, 6.72], [1.275, 2.718, 6.745], [1.275, 6.325, 6.745], [3.826, 2.718, 6.745], [3.826, 6.325, 6.745], [1.275, 1.793, 8.065], [1.275, 5.4, 8.065], [3.826, 1.793, 8.065], [3.826, 5.4, 8.065], [0.0, 0.895, 8.053], [0.0, 4.502, 8.053], [2.55, 0.895, 8.053], [2.55, 4.502, 8.053], [0.0, 0.0, 9.327], [0.0, 3.607, 9.327], [2.55, 0.0, 9.327], [2.55, 3.607, 9.327], [1.275, 2.705, 9.327], [1.275, 6.312, 9.327], [3.825, 2.705, 9.327], [3.825, 6.312, 9.327], [1.274, 1.796, 10.601], [1.276, 5.398, 10.595], [3.826, 1.8, 10.607], [3.826, 5.397, 10.589], [-0.0, 0.903, 10.602], [0.001, 4.5, 10.605], [2.55, 0.904, 10.602], [2.55, 4.498, 10.603], [0.004, 7.205, 11.891], [-0.006, 3.584, 11.919], [2.552, 7.211, 11.892], [2.55, 3.575, 11.913], [1.276, 2.709, 11.92], [1.275, 6.334, 11.883], [3.827, 2.709, 11.913], [3.825, 6.336, 11.88], [1.287, 1.669, 13.058], [1.266, 5.312, 12.999], [3.836, 1.7, 13.104], [3.815, 5.298, 12.962], [0.016, 0.914, 13.113], [-0.015, 4.579, 13.107], [2.566, 0.907, 13.13], [2.541, 4.579, 13.079], [5.373, 7.285, 15.108], [7.354, 12.0, 15.187], [3.826, 9.644, 15.183], [6.367, 9.648, 15.199], [7.917, 7.282, 15.014], [4.809, 11.978, 15.127], [7.281, 8.45, 17.274], [3.837, 6.076, 17.194], [5.564, 10.889, 17.29], [4.737, 8.463, 17.299], [6.381, 6.084, 17.194], [8.114, 10.876, 17.321], [5.554, 7.262, 19.376], [7.254, 12.071, 19.376], [3.854, 9.666, 19.376], [6.404, 9.666, 19.376], [8.104, 7.262, 19.376], [4.704, 12.071, 19.376], [7.254, 8.464, 21.473], [3.854, 6.06, 21.473], [5.554, 10.869, 21.473], [4.704, 8.464, 21.473], [6.404, 6.06, 21.473], [8.104, 10.869, 21.473]]}, "run_times": ["search of a film's placings with PET-MAD (80 atoms): 82 s on 16 vCPUs (AMD EPYC).", "r²SCAN+rVV10 relaxation of a slab, 5 runs (24 to 80 atoms): 28 to 236 s each on 16 vCPUs (Intel Xeon).", "r²SCAN+rVV10 levels of a slab (80 atoms): 49 s on 16 vCPUs (Intel Xeon)."]}